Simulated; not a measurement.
{"formula": "BaCaTa2O7", "space_group": "Immm", "property": "electronic permittivity and Born charges", "method": {"name": "HSE06 perturbation theory, with the ions held, on the structure from r²SCAN", "program": "dft", "known_error": "In our tests of HSE06 on 19 crystals without moments, the electronic permittivity was typically 2% from the measured one, and at worst 35% too low."}, "notes": ["The indices and the reflectance, at normal incidence, hold well below the gap and above the vibrations, and the polarisability is by Clausius and Mossotti's relation. A single permittivity is a mean over directions, and the single index and the reflectance follow from the mean electronic permittivity. The principal indices are listed lowest first, and the birefringence is their spread.", "Tensors have x along a and y in the plane of a and b, and a Born tensor is that of the atom at its site's listed position, with a row for each direction of the field. An element's sites are numbered in the structure's order.", "The structure's stability wasn't tested in HSE06.", "The values leave out spin–orbit coupling.", "The remaining notes are on the crystal's structure and ground state.", "The gap in r²SCAN is typically 20 to 30% too narrow, by our tests."], "structure": {"cell": {"a": 3.967, "b": 7.741, "c": 20.136}, "sites": [["Ba", "4i", 0, 0, 0.2404], ["Ca", "2a", 0, 0, 0], ["Ca", "2d", 0.5, 0, 0.5], ["Ta", "8l", 0, 0.2514, 0.3998], ["O", "4h", 0, 0.1864, 0.5], ["O", "4i", 0, 0, 0.3824], ["O", "4j", 0.5, 0, 0.0709], ["O", "8l", 0, 0.2441, 0.087], ["O", "8l", 0, 0.3029, 0.3094]], "relaxed_in": "r²SCAN", "starting_structure": "a guess, made by putting other elements into another crystal's structure, and relaxing or resizing it with learned potentials"}, "values": {"electronic_permittivity": 4.01, "refractive_index": 2.0, "principal_refractive_indices": [1.984, 2.002, 2.023], "birefringence": 0.038, "reflectance_below_the_gap": 0.112, "electronic_polarisability_Å3_per_formula_unit": 18.5, "electronic_permittivity_tensor": [[4.01, 0, 0], [0, 4.09, 0], [0, 0, 3.94]], "born_charges_e": [{"site": "Ba", "mean": 2.83, "tensor": [[2.49, 0, 0], [0, 2.86, 0], [0, 0, 3.13]]}, {"site": "Ca1", "mean": 2.38, "tensor": [[2.53, 0, 0], [0, 2.27, 0], [0, 0, 2.33]]}, {"site": "Ca2", "mean": 2.42, "tensor": [[2.6, 0, 0], [0, 2.71, 0], [0, 0, 1.95]]}, {"site": "Ta", "mean": 6.99, "tensor": [[7.25, 0, 0], [0, 7.35, 0.45], [0, -0.42, 6.35]]}, {"site": "O1", "mean": -2.81, "tensor": [[-2.07, 0, 0], [0, -1.98, 0], [0, 0, -4.38]]}, {"site": "O2", "mean": -2.93, "tensor": [[-1.35, 0, 0], [0, -5.77, 0], [0, 0, -1.69]]}, {"site": "O3", "mean": -2.83, "tensor": [[-1.87, 0, 0], [0, -5.06, 0], [0, 0, -1.56]]}, {"site": "O4", "mean": -2.84, "tensor": [[-5.5, 0, 0], [0, -1.63, -0.07], [0, 0.07, -1.39]]}, {"site": "O5", "mean": -2.47, "tensor": [[-1.64, 0, 0], [0, -1.98, 0.55], [0, 0.34, -3.79]]}]}, "ground_state": {"method": "r²SCAN", "program": "dft", "energy_above_hull_meV_per_atom": 0, "magnetic_order": "none"}, "run_times": {"this_property": ["HSE06 single point (22 atoms, 15 k-points): 17 s on 16 vCPUs (Intel Xeon).", "HSE06 DFPT permittivity and Born charges with their ground state (22 atoms, 15 k-points, further k-points of its own for the field's response): 1.7 min on 16 vCPUs (Intel Xeon).", "Together these used 31 vCPU-minutes."]}}